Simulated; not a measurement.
{"formula": "K2IrCl5·H2O", "space_group": "Pnma", "property": "electric field gradients and quadrupole couplings", "method": {"name": "r²SCAN", "program": "dft", "known_error": "These runs use's own PAW data, which differ from the ground state's."}, "notes": ["The gradients are for atoms at rest. Vzz is the tensor's principal value of largest size. A coupling is the size of eQVzz/h, for the isotope's tabulated quadrupole moment Q (Stone, IAEA, INDC(NDS)-0833, 2021). A site's number counts its element's sites in the structure's order.", "Spin–orbit coupling is left out, which can move the gradients at and beside Ir. In our tests it moved some heavy elements' by next to nothing, and Bi's in Bi₂Se₃ by over half.", "Our tests had no ²H. Where water or a CH₃, NH₃ or NH₄ group turns, a measured coupling is an average, and can be far smaller.", "The remaining notes are on the crystal's structure and ground state.", "In our tests on compounds of Rh, Ir, Pd, Pt or Au with oxygen or a halogen, the gap in r²SCAN was typically 30 to 50% narrower than HSE06's, which may itself be too wide.", "With spin–orbit coupling a gap in r²SCAN is usually too narrow, so it needn't be nearer the real one than the gap without."], "caution": "Some of these results are doubtful; see the notes after them.", "values": {"sites": {"K": {"Vzz_1e21_V_per_m2": 0.87, "asymmetry": 0.32, "isotope": "39K", "quadrupole_coupling_size_MHz": 1.27, "highest_NQR_line_MHz": 0.646}, "Ir": {"Vzz_1e21_V_per_m2": -2.84, "asymmetry": 0.94, "Vzz_axis": "at 75° to its shortest bond (to O)", "isotope": "191Ir", "quadrupole_coupling_size_MHz": 56.0, "highest_NQR_line_MHz": 31.8}, "O": {"Vzz_1e21_V_per_m2": -14.3, "asymmetry": 0.42, "isotope": "17O", "quadrupole_coupling_size_MHz": 8.87, "highest_NQR_line_MHz": 2.58}, "H": {"Vzz_1e21_V_per_m2": 3.31, "asymmetry": 0.14, "isotope": "2H", "quadrupole_coupling_size_MHz": 0.229, "highest_NQR_line_MHz": 0.18}, "Cl1": {"Vzz_1e21_V_per_m2": 19.6, "asymmetry": 0.02, "isotope": "35Cl", "quadrupole_coupling_size_MHz": 38.6, "highest_NQR_line_MHz": 19.3}, "Cl2": {"Vzz_1e21_V_per_m2": 18.5, "asymmetry": 0.03, "isotope": "35Cl", "quadrupole_coupling_size_MHz": 36.5, "highest_NQR_line_MHz": 18.2}, "Cl3": {"Vzz_1e21_V_per_m2": 18.7, "asymmetry": 0.06, "isotope": "35Cl", "quadrupole_coupling_size_MHz": 36.9, "highest_NQR_line_MHz": 18.5}, "Cl4": {"Vzz_1e21_V_per_m2": 18.6, "asymmetry": 0.2, "isotope": "35Cl", "quadrupole_coupling_size_MHz": 36.7, "highest_NQR_line_MHz": 18.5}}}, "structure": {"cell": {"a": 13.592, "b": 9.084, "c": 7.57}, "sites": [["K", "8d", 0.1546, 0.0019, 0.1203], ["Ir", "4c", 0.3966, 0.25, 0.1971], ["O", "4c", 0.028, 0.25, 0.4439], ["H", "8d", 0.0383, 0.1634, 0.5191], ["Cl", "4c", 0.2529, 0.25, 0.3647], ["Cl", "4c", 0.3055, 0.25, 0.9304], ["Cl", "4c", 0.4908, 0.25, 0.4589], ["Cl", "8d", 0.101, 0.0094, 0.6998]], "relaxed_in": "r²SCAN", "starting_structure": "a calculated one from the Materials Project"}, "ground_state": {"method": "r²SCAN", "program": "dft", "energy_above_hull_meV_per_atom": 0, "magnetic_order": "none"}, "notes_on_the_results": {"notes": ["By Löwdin's projections in the DFT code, Ir's d orbitals hold 7.60 electrons, and dxy + dx²−y² − (dxz + dyz)/2 − dz² is −0.04, with z along the axis of Vzz. These counts move charge from anions to cations, so they compare only between sites with like neighbours, and to about 0.03 electron. A positive imbalance makes Vzz more positive, but uneven p orbitals, which aren't counted, often outweigh it.", "The gradient at Ir is less sure than the known error says.", "Where the asymmetry is near 1, Vzz's sign and axis say little.", "The remaining notes are on the crystal's structure and ground state.", "The ground state's band edges weren't searched for again with spin–orbit coupling, so its gap with that may be too wide."]}, "run_times": {"this_property": ["r²SCAN single point with electric field gradients (44 atoms, 48 k-points): 2.2 min on 4 vCPUs (Intel Xeon).", "r²SCAN single point (44 atoms, 48 k-points): 34 s on 16 vCPUs (AMD EPYC).", "Together these used 18 vCPU-minutes."]}}